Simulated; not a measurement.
{"molecule": "HfMe2", "what": "The cross section and rate for the ionisation of dimethylhafnium by electrons, with its polarisability, in the gas", "formula": "C2H6Hf", "ligands": {"Me": "methyl"}, "about": "Each species is calculated as one molecule in vacuum, in its lowest form found. Molecules are chosen to fill series, and some have never been made.", "series": ["The ions of MMe2, in the gas", "The ions of HfMeX, in the gas", "The ions of HfX2, in the gas", "The ions of HfCpₙMe2, in the gas", "The ions of HfCp₂₋ₙMeₙ, in the gas", "The ions of Hf(MeCp)₂₋ₙMeₙ, in the gas", "The ions of HfMeₙ, in the gas", "The ions of HfMe₂₋ₙFₙ, in the gas", "The ions of HfMe₂₋ₙClₙ, in the gas", "The ions of HfMe₂₋ₙ(NMe2)ₙ, in the gas", "The ions of HfMe₂₋ₙ(OMe)ₙ, in the gas"], "method": {"structure": "The lowest form found of the neutral, a singlet, from starts that the learned potential OrbMol-v2 proposed. It was relaxed in ωB97X-D3(BJ), in PySCF.", "cross_section": "The binary-encounter-Bethe (BEB) model of Kim and Rudd (Phys. Rev. A 50, 3954), a formula with no fitted constant, on the binding and kinetic energies of Hartree–Fock orbitals from PySCF 2.15.1. Those are in def2-TZVP. The level with the largest share (100%) of the orbital that ωB97X-D3(BJ)'s ion lacks is moved to ωB97M-V's vertical ionisation energy, as is any that lies above that, and the others keep Hartree–Fock's energies, which are often too deep. The rates depend strongly on those levels, so they're rougher than the peak. It's the total over all the ions that a collision gives, but leaves out excitation followed by autoionisation. Orbitals of like energies are listed together. Atoms beyond Ne have that basis uncontracted, and SBKJC core potentials, after Huo and Kim (Chem. Phys. Lett. 319, 576). Ionisation from those cores is left out.", "on_G₀W₀'s_levels": "The same sum, on ωB97X-D3(BJ)'s orbitals in that basis, with their binding energies from PySCF's G₀W₀ (density-fitted, by analytic continuation), and with no level moved. Each estimates a band of the photoelectron spectrum, without spin–orbit coupling, though beyond about 20 eV a real band often breaks up into satellites. Levels that DFT puts deeper than 40 eV only keep DFT's energies, and are marked so. A level's make-up is Löwdin's, in the free atoms' orbitals.", "dipole_and_polarisability": "ωB97M-V without its VV10 term, in PySCF, with all electrons in x2c-TZVPPall and diffuse functions. The polarisability is the electronic part alone, from the dipole in small static fields."}, "checks_against_measurements": ["On 1 measured peak cross section of a transition metal's compound, BEB on Hartree–Fock's levels is off by 0.30 Å² (2.0%), but that is too few to judge. BEB on G₀W₀'s levels is off by 9.7%.", "The rates, and the cross sections away from the peak, aren't checked.", "On 23 measured first photoelectron bands of transition metals' compounds (mostly closed shells), G₀W₀ is off by a mean of 0.25 eV (2.6%) and at most 0.7 eV, which passes the limit of 5% that was set beforehand. Their deeper levels aren't checked.", "On 16 measured polarisabilities (of hydrides, halides, three metallocenes and OsO4), ωB97M-V is off by a mean of 0.31 Å³ (3.6%), which passes the limit of 6% that was set beforehand, as do its trends. It had no case like this one, so this counts as unchecked."], "vertical_ionisation_energy_eV": {"ωB97M-V": 6.67, "PBE0-D3(BJ)": 6.52, "r²SCAN-D4": 6.53, "B2GP-PLYP-D3(BJ)": 6.57, "CCSD(T)": 6.8}, "Hartree–Fock_orbitals_[binding_eV,kinetic_eV,electrons]": [[6.4, 17.2, 2, "moved to the ionisation energy"], [10.5, 32.6, 2], [11.4, 28.2, 2], [14.7, 24.7, 8], [24.7, 33.0, 4], [45.0, 43.5, 6], [81.8, 33.2, 2], [304.3, 435.9, 4]], "BEB_cross_section_Å²": {"8 eV": 0.679, "10 eV": 1.63, "12 eV": 2.61, "15 eV": 4.12, "20 eV": 6.88, "30 eV": 10.0, "50 eV": 12.0, "70 eV": 12.0, "100 eV": 11.3, "200 eV": 8.55, "500 eV": 4.87, "1000 eV": 2.92}, "its_peak": {"eV": 60, "Å²": 12.1}, "BEB_rate_coefficient_for_Maxwellian_electrons_m³_per_s": {"kT = 2 eV": {"value": 1.8e-15, "with_the_methods'_highest_and_lowest_ionisation_energies": [1.6e-15, 2e-15]}, "kT = 3 eV": {"value": 7.9e-15, "with_the_methods'_highest_and_lowest_ionisation_energies": [7.5e-15, 8.5e-15]}, "kT = 5 eV": {"value": 3.2e-14, "with_the_methods'_highest_and_lowest_ionisation_energies": [3.1e-14, 3.3e-14]}, "kT = 10 eV": {"value": 1.2e-13, "with_the_methods'_highest_and_lowest_ionisation_energies": [1.1e-13, 1.2e-13]}}, "on_G₀W₀'s_levels": {"G₀W₀_levels_[binding_eV,kinetic_eV,electrons,make-up]": [[6.5, 19.3, 2, "52% Hf 6s, 40% Hf 5d"], [9.6, 33.5, 2, "68% C 2p, 21% Hf 5d"], [10.6, 28.1, 2, "70% C 2p"], [13.9, 25.2, 8, "57% C 2p, 37% H 1s"], [21.6, 33.7, 4, "50% C 2s, 40% H 1s"], [41.0, 43.5, 6, "99% Hf 5p", "DFT's"], [73.4, 33.7, 2, "97% Hf 5s", "DFT's"], [278.5, 435.5, 4, "99% C 1s", "DFT's"]], "BEB_cross_section_Å²": {"8 eV": 0.783, "10 eV": 1.78, "12 eV": 2.98, "15 eV": 4.81, "20 eV": 7.78, "30 eV": 11.2, "50 eV": 13.2, "70 eV": 13.3, "100 eV": 12.4, "200 eV": 9.34, "500 eV": 5.3, "1000 eV": 3.17}, "its_peak": {"eV": 60, "Å²": 13.4}, "BEB_rate_coefficient_for_Maxwellian_electrons_m³_per_s": {"kT = 2 eV": 2e-15, "kT = 3 eV": 9e-15, "kT = 5 eV": 3.6e-14, "kT = 10 eV": 1.3e-13}, "agreement": "Its first level, at 6.48 eV, is 2% below ωB97M-V's vertical ionisation energy without its spin–orbit shift. Its peak is 10% above that on Hartree–Fock's levels, and its rate at kT = 3 eV is 14% above theirs."}, "in_ωB97M-V": {"dipole_moment_D": 0.18, "mean_polarisability_Å³": 15.6}, "atoms_in_ωB97X-D3(BJ)_Å": "Hf 0.000 0.000 0.000; C -1.675 1.234 0.621; H -1.939 1.367 1.672; H -1.477 2.230 0.188; H -2.553 0.818 0.096; C 1.333 -1.127 1.291; H 1.249 -2.174 0.951; H 1.236 -1.114 2.379; H 2.349 -0.780 1.032", "run_times": ["ωB97X-D3(BJ) relaxations of a neutral species, with its vibrations, and its single points in four functionals and with spin–orbit coupling, and its ions at that structure, its Hartree–Fock orbitals and its dipole in small fields, in PySCF (9 atoms): 1,015 s on 4 vCPUs (AMD EPYC).", "a repeat of a neutral's Hartree–Fock orbitals, in PySCF (9 atoms): 13 s on 16 vCPUs (Intel Xeon).", "ωB97X-D3(BJ) single points of a neutral and its cation, with the neutral's Hartree–Fock orbitals and G0W0 levels, in PySCF (9 atoms): 56 s on 4 vCPUs (AMD EPYC)."]}